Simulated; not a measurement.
{"property": "cleavage", "host": "Co", "host_structure": "hcp", "plane": "(1 1 -2 0)", "series": ["The cleavage of hcp Co", "The cleavage of hcp crystals on (1 1 -2 0)"], "definition": "The work of separation is the energy to part the crystal at a cut, per unit area, and so is the sum of the two new faces' energies. The rigid one moves the two sides apart with no atom relaxed, and the traction is its slope with the opening. The cut is the one with the lowest relaxed work that was found in the plane's own cell, and the lowest work also counts any wider cell that was searched. Griffith's toughness is the stress intensity at which a sharp mode-I crack on this plane releases the lowest work, by anisotropic elasticity in plane strain. It is given as a range over the directions of the crack's front. It leaves out lattice trapping and plastic flow, so a ductile metal's real toughness is far higher. The z axis is the plane's normal, so a slab's upper face is (1 1 -2 0).", "method": "PBEsol in VASP 6.6.1 (a patched build), on 26 atoms that are 16.0 Å thick, in a cell of 3.97 × 4.26 Å, with about 12.5 Å of vacuum once they're apart. The learned potential PET-OMat ranked 2 cuts of the plane's own cell, and searched the lowest for other forms, in 64 relaxations from shakes and bursts of heat. It searched 3 doubled cells likewise, for reconstructions and stepped cuts, in 257 more. PBEsol then relaxed the starts that are listed, and every value and structure here is DFT's. No atom was added or removed, and a reconstruction of a longer period would be missed. Proposed forms in which a layer peels off, or a whole dense plane of a clean face slides onto other sites, were left out, since in a metastable crystal they begin another phase. The slab's middle, with 6 of its atoms, was held as in the crystal. The rest was relaxed on 64 k-points, and the energy is on 192 k-points, with Methfessel–Paxton smearing of 0.16 eV and, where its faces differ, a dipole correction. A relaxation had that only if the slab has a gap and its two vacuum levels differ by over 1 eV. The closed cell has the same points in the plane, and its cut was opened by lengthening its third vector, with fewer points along that as it opens, which can move the curve's tail by up to 3% of the work. All values are from plane waves to 600 eV and the PAW dataset Co_sv_GW. Stresses were corrected for the basis's Pulay stress. The runs had collinear spin, from a ferromagnetic start. r²SCAN, RPBE and r²SCAN+rVV10 repeated the key energies, and the traction at PBEsol's peak, as single points on its structures, strained to their own lattices, but for r²SCAN+rVV10, which is on r²SCAN's. The other functionals had the starting moments of PBEsol's magnetic states, and tried no others. Bader's charges are from critic2. Neighbours are listed out to 2.98 Å, or to 1.22 times the nearest one's distance if that is more, and gaps are those on the k-mesh. There is no spin–orbit coupling, zero-point motion or temperature.", "known_errors": "The main method missed its check against published measurements, most of them taken from abstracts or at second hand: Griffith's toughness was off by 64% (1.3 MPa√m) at the median of 12 measured planes of metallic crystals, and too low in 9, as plastic flow adds to the real one, and the order was right in 60% of the pairs whose measurements differ by over 30%. The plane of lowest toughness was one that is seen to cleave most readily in 36 of 47 crystals. In a sample of planes, a finer k-mesh or a thicker slab moved the work by under 1%, but by 3% where a face reconstructs deeply. Single points in a second code, our DFT code, on the same structures gave most works within 2%, and all within about 4%. With dispersion a slab still attracts its images: twice the vacuum raised such functionals' works by up to 0.013 J/m², which is 3% of a layered crystal's. A harder search of the wider cells was then added wherever a wider form competes, except in metallic elements, but such a plane may have a still lower one. The traction is that of the cut of the lowest rigid work, and on the learned potential another cut's peak is over 10% lower in 4% of planes. r²SCAN overstates ferromagnetic metals' moments, so PBEsol is the main method here.", "rigid_work_of_separation_J_per_m2": {"PBEsol": 6.09, "r2SCAN": 5.12, "RPBE": 4.58, "r2SCAN+rVV10": 5.83}, "relaxed_work_of_separation_J_per_m2": {"PBEsol": 5.91, "r2SCAN": 4.92, "RPBE": 4.41, "r2SCAN+rVV10": 5.62}, "agreement_on_the_lowest_work": "The methods span 1.5 J/m², or 29% of their mean size.", "peak_traction_GPa": {"PBEsol": 37.7, "r2SCAN": 29.6, "RPBE": 29.1, "r2SCAN+rVV10": 31.7}, "agreement_on_the_traction": "The methods span 8.6 GPa, or 27% of their mean size.", "opening_at_the_peak_PBEsol_ang": 0.56, "Griffith_toughness_PBEsol_MPa_sqrt_m": [1.4, 1.44], "stiffness_along_the_normal_PBEsol_GPa": 417, "cut": {"bonds_broken_in_the_cell": "4 Co–Co of 2.44 Å, 8 Co–Co of 2.46 Å", "outermost_atoms": "2 Co on both faces", "gap_between_its_atomic_planes_ang": 1.23, "bonds_broken_per_nm2": 71.0, "rigid_work_per_broken_bond_PBEsol_eV": 0.53}, "perfect_crystal_PBEsol": {"space_group": "P6_3/mmc (194)", "conventional_cell_to_which_the_indices_refer": {"a_ang": 2.457, "c_ang": 3.969, "gamma": 120.0}, "atoms": [{"element": "Co", "neighbours_ang": "6 Co at 2.439, 6 Co at 2.457", "bader_charge_e": 0.0, "moment_muB": 1.63}]}, "rigid_opening_PBEsol": {"columns": ["opening_ang", "energy_J_per_m2", "traction_GPa", "largest_moment_muB"], "rows": ["0 | 0.0 | 0.04 | 1.63", "0.15 | 0.17 | 20.6 | 1.68", "0.3 | 0.574 | 31.8 | 1.72", "0.45 | 1.097 | 36.8 | 1.76", "0.56 | 1.509 | 37.7 | 1.78", "0.6 | 1.659 | 37.6 | 1.79", "0.8 | 2.387 | 34.4 | 1.83", "1.05 | 3.182 | 29.1 | 1.87", "1.4 | 4.079 | 22.2 | 1.9", "1.9 | 4.977 | 13.9 | 1.93", "2.6 | 5.664 | 6.05 | 1.94", "3.6 | 6.005 | 1.42 | 1.93", "apart | 6.089 | – | 1.92"]}, "starts_on_the_coarser_mesh_PBEsol": [{"start": "the rigid cut", "work_J_per_m2": 5.91, "ended": "as the one given"}, {"start": "the rigid cut", "cut": {"bonds_broken_in_the_cell": "6 Co–Co of 2.44 Å, 8 Co–Co of 2.46 Å", "outermost_atoms": "1 Co on both faces", "shape": "it shares one atomic plane's atoms between the sides"}, "work_J_per_m2": 6.82}, {"start": "a shake of the best", "work_J_per_m2": 5.91}], "relaxed_slab_PBEsol": {"work_function_eV": 4.52, "moment_muB_per_cell": 42.4, "outermost_atoms_of_either_face": [{"element": "Co", "depth_ang": 0.0, "moved_outwards_ang": -0.09, "moved_sideways_ang": 0.04, "neighbours_ang": "2 Co at 2.366, 4 Co at 2.393, 1 Co at 2.422", "bader_charge_e": 0.03, "moment_muB": 1.9}, {"element": "Co", "depth_ang": 1.1, "moved_outwards_ang": 0.04, "moved_sideways_ang": 0.01, "neighbours_ang": "1 Co at 2.365, 2 Co at 2.389, 1 Co at 2.422, 2 Co at 2.433, 2 Co at 2.462, 1 Co at 2.473, 1 Co at 2.484, 1 Co at 2.494", "bader_charge_e": -0.05, "moment_muB": 1.64}, {"element": "Co", "depth_ang": 2.37, "moved_outwards_ang": 0.0, "moved_sideways_ang": 0.0, "neighbours_ang": "1 Co at 2.367, 4 Co at 2.439, 3 Co at 2.455, 2 Co at 2.462, 1 Co at 2.473, 1 Co at 2.484", "bader_charge_e": 0.02, "moment_muB": 1.67}], "structure": {"cell_ang": [[3.969, 0.0, 0.0], [0.0, 4.256, 0.0], [0.0, 0.0, 27.2]], "atoms_ang": ["Co -0.992 2.800 6.344", "Co -2.977 1.456 6.344", "Co -0.992 4.960 7.440", "Co -2.977 3.552 7.440", "Co -0.992 7.095 8.710", "Co -2.977 5.674 8.710", "Co -0.992 9.220 9.934", "Co -2.977 7.805 9.934", "Co -0.992 11.353 11.167", "Co -2.977 9.928 11.167", "Co -0.992 13.478 12.393", "Co -2.977 12.059 12.393", "Co -0.992 15.606 13.622", "Co -2.977 14.187 13.622", "Co -0.992 17.734 14.851", "Co -2.977 16.315 14.851", "Co -0.992 19.865 16.077", "Co -2.977 18.441 16.077", "Co -0.992 21.988 17.310", "Co -2.977 20.574 17.310", "Co -0.992 24.120 18.533", "Co -2.977 22.698 18.533", "Co -0.992 26.241 19.804", "Co -2.977 24.833 19.804", "Co -0.992 28.337 20.900", "Co -2.977 26.993 20.900"]}}, "run_times": ["PBEsol relaxation of the crystal, in VASP (2 atoms): 621 s on 16 vCPUs (AMD EPYC).", "a search of cuts and their faces on the learned potential PET-OMat (26 atoms): 157 s on 16 vCPUs (AMD EPYC).", "PBEsol relaxation of a slab, in VASP, 2 runs (26 atoms): 4,692 to 7,772 s each on 32 vCPUs (AMD EPYC).", "PBEsol relaxation of a slab, from a shake, in VASP (26 atoms): 5,869 s on 32 vCPUs (AMD EPYC).", "PBEsol single point of a slab, in VASP, 4 runs (26 atoms): 1,734 to 3,298 s each on 32 vCPUs (AMD EPYC, Intel Xeon).", "PBEsol single point of the closed cell, in VASP (26 atoms): 5,927 s on 32 vCPUs (AMD EPYC).", "PBEsol single point of a partly opened cut, in VASP, 11 runs (26 atoms): 4,406 to 9,086 s each on 32 vCPUs (AMD EPYC, Intel Xeon).", "r²SCAN relaxation of the crystal, in VASP (2 atoms): 538 s on 16 vCPUs (AMD EPYC).", "r²SCAN single point of the closed cell, in VASP (26 atoms): 6,432 s on 32 vCPUs (Intel Xeon).", "r²SCAN single point of a slab, in VASP, 2 runs (26 atoms): 5,411 to 5,634 s each on 32 vCPUs (AMD EPYC, Intel Xeon).", "r²SCAN single point of a partly opened cut, in VASP (26 atoms): 12,947 s on 32 vCPUs (AMD EPYC).", "RPBE relaxation of the crystal, in VASP (2 atoms): 219 s on 16 vCPUs (AMD EPYC).", "RPBE single point of the closed cell, in VASP (26 atoms): 8,301 s on 32 vCPUs (AMD EPYC).", "RPBE single point of a slab, in VASP, 2 runs (26 atoms): 4,316 to 6,396 s each on 32 vCPUs (AMD EPYC).", "RPBE single point of a partly opened cut, in VASP (26 atoms): 7,371 s on 32 vCPUs (AMD EPYC).", "r²SCAN+rVV10 single point of the closed cell, in VASP (26 atoms): 5,835 s on 32 vCPUs (AMD EPYC).", "r²SCAN+rVV10 single point of a slab, in VASP, 2 runs (26 atoms): 7,400 to 8,606 s each on 32 vCPUs (AMD EPYC, Intel Xeon).", "r²SCAN+rVV10 single point of a partly opened cut, in VASP (26 atoms): 13,483 s on 32 vCPUs (AMD EPYC).", "a search of faces in a wider cell on the learned potential PET-OMat, 3 runs (52 atoms): 197 to 306 s each on 16 vCPUs (AMD EPYC, Intel Xeon).", "PBEsol phonons and stiffness of the unstrained crystal, in VASP (36 atoms): 15,939 s on 32 vCPUs (Intel Xeon)."]}